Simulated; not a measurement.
{"formula": "NaTl2AgSe2", "space_group": "Ibam", "property": "Bader charges", "method": {"name": "r²SCAN+rVV10, with Bader's analysis of the density", "program": "our DFT code", "known_error": "In our tests on over 100 crystals, our DFT code's and VASP's mean charges of an element differed by 0.01 e in the median, and by about 0.3 e at most, in perchlorates, where our DFT code's match a calculation with all the electrons."}, "notes": ["A Bader charge is not an oxidation state: in a salt it's usually smaller, and in an alloy it also counts how the atoms share the space.", "Our own script averages the atoms' charges, and gives any maximum of the density on a bond between two like atoms of a non-metal or metalloid to those atoms.", "The values leave out spin–orbit coupling.", "The remaining notes are on the crystal's structure and ground state.", "r²SCAN+rVV10 puts Cu's and Ag's filled d levels too high, so such a compound's gap is typically 0.6 to 1.1 eV too narrow, and can close.", "With spin–orbit coupling a gap in r²SCAN+rVV10 is usually too narrow, so it needn't be nearer the real one than the gap without."], "structure": {"cell": {"a": 6.525, "b": 14.879, "c": 6.451}, "sites": [["Na", "4a", 0, 0, 0.25], ["Tl", "8j", 0.2331, 0.3259, 0], ["Ag", "4b", 0.5, 0, 0.25], ["Se", "8j", 0.2376, 0.6093, 0]], "relaxed_in": "r²SCAN+rVV10", "starting_structure": "a calculated one from the Alexandria database"}, "values": {"mean_charges_e": {"Na": 0.82, "Tl": 0.47, "Ag": 0.23, "Se": -1.0}, "mean_basin_volumes_Å3": {"Na": 9.1, "Tl": 31.5, "Ag": 19.9, "Se": 32.3}}, "ground_state": {"method": "r²SCAN+rVV10", "program": "our DFT code", "energy_above_hull_meV_per_atom": 43, "magnetic_order": "none"}, "run_times": {"this_property": ["Our DFT code, r²SCAN+rVV10 single point with Bader charges (12 atoms, 128 k-points): 53 s on 4 vCPUs (Intel Xeon)."]}}